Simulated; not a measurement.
{"formula": "CrTeBr", "space_group": "P3m1", "property": "magnetic ground state among collinear orders", "method": {"name": "r²SCAN+rVV10", "program": "dft", "known_error": "On insulators without a U in our tests, it told rightly whether a magnet has a net moment or is an antiferromagnet in 124 of 135, missed measured ordered moments by 0.4 μB on average, and gave an order to 9 of 22 that really have none. Its competing phases and elements may have used any of our builds. Put on one zero, their energies agreed within 0.13 meV per atom in nine of ten, but about one magnetic run in fifty ended in another state."}, "notes": ["The moments are spins alone, and a site's is that within a sphere whose radius is about 0.4 of its atom's shortest bond.", "The values with spin–orbit coupling rest on a further run, with no atom moved and the spins started along c. All the others leave it out.", "Without a U, the gap in r²SCAN+rVV10 of a compound with moments on an open d shell can be several times too narrow.", "With spin–orbit coupling a gap in r²SCAN+rVV10 is usually too narrow, so it needn't be nearer the real one than the gap without."], "caution": "Some of these results are doubtful; see the notes after them.", "values": {"magnetic_order": "ferromagnetic", "kind_of_order_is_decided_in_this_method": false, "net_moment_μB_per_formula_unit": 3.0, "magnetisation_T": 0.44, "site_moments_μB": {"Cr": 3.16, "Te": -0.23}, "with_spin_orbit": {"sizes_of_spin_moments_μB": {"Cr": 3.16, "Te": 0.23}, "net_spin_moment_μB_per_formula_unit": 3.01}, "without_it_on_the_same_k_points": {"sizes_of_spin_moments_μB": {"Cr": 3.16, "Te": 0.23}, "net_spin_moment_μB_per_formula_unit": 3.0}, "list_of_orders": [{"order": "parallel spins", "energy_meV_per_magnetic_atom": 0}, {"order": "spins opposed in none of the Cr–Cr pairs at 3.77 Å, all at 6.48 Å and none at 6.53 Å", "energy_meV_per_magnetic_atom": 0.7}, {"order": "spins opposed in 1/3 of the Cr–Cr pairs at 3.77 Å, none at 6.48 Å and 2/3 at 6.53 Å", "energy_meV_per_magnetic_atom": 30}, {"order": "spins opposed in 2/3 of the Cr–Cr pairs at 3.77 Å, all at 6.48 Å and 1/3 at 6.53 Å", "energy_meV_per_magnetic_atom": 69}]}, "structure": {"cell": {"a": 3.771, "c": 6.477}, "sites": [["Cr", "1a", 0, 0, 0], ["Te", "1b", "1/3", "2/3", 0.24], ["Br", "1c", "2/3", "1/3", 0.7663]], "relaxed_in": "r²SCAN+rVV10", "starting_structure": "a calculated one from the Alexandria database"}, "ground_state": {"method": "r²SCAN+rVV10", "program": "dft", "energy_above_hull_meV_per_atom": 0}, "notes_on_the_results": {"notes": ["By their coarse meshes of k-points, the list's energies can be several meV off.", "The magnetic order is undecided, since the lowest states are too close to rank with confidence. One of them has opposed spins and no net moment, and the values are for another.", "This is the lowest state found from 11 collinear starts. The list's distances and energies, per Cr, are from rougher runs with fewer k-points, on the structure relaxed from parallel spins. With the two compared states relaxed and with the full k-points, the best other state lies 0.7 meV per Cr higher. The gap depends on the order: in r²SCAN+rVV10 and on the same k-points, another state, with opposed spins and no net moment, has a gap that is 0.24 eV wider. The list leaves out further states, from +70 up."]}}